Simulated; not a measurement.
{"formula": "RbGdMnO3", "space_group": "Cmcm", "property": "magnetic ground state among collinear orders", "method": {"name": "r²SCAN+U (U = 1.7 eV on Mn)", "program": "dft", "known_error": "On oxides and halides with a U in our tests, it told rightly whether a magnet has a net moment or is an antiferromagnet in 158 of 184, missed measured ordered moments by 0.3 μB on average, and gave an order to 10 of 11 that really have none. Its competing phases and elements may have used any of our builds. Put on one zero, their energies agreed within 0.13 meV per atom in nine of ten, but about one magnetic run in fifty ended in another state."}, "notes": ["The moments are spins alone, and a site's is that within a sphere whose radius is about 0.4 of its atom's shortest bond.", "A label such as O1 counts that element's sites, in the structure's order.", "In our tests on oxides, the gap in r²SCAN with a U missed measured ones by 0.5 eV on average, and was about as often too wide as too narrow."], "caution": "Some of these results are doubtful; see the notes after them.", "structure": {"cell": {"a": 3.605, "b": 13.244, "c": 9.304}, "sites": [["Rb", "4c", 0, 0.2975, 0.25], ["Gd", "4a", 0, 0, 0], ["Mn", "4c", 0, 0.5723, 0.25], ["O", "4c", 0, 0.9785, 0.25], ["O", "8f", 0, 0.3935, 0.5464]], "relaxed_in": "r²SCAN+U (U = 1.7 eV on Mn)", "starting_structure": "a calculated one from the Open Quantum Materials Database"}, "values": {"magnetic_order": "antiferromagnetic", "kind_of_order_is_decided_in_this_method": false, "net_moment_μB_per_formula_unit": 0.0, "site_moments_μB": {"Gd": [6.84, -6.84], "Mn": [3.8, -3.8], "O1": [0.13, -0.13], "O2": [0.06, -0.06]}, "list_of_orders": [{"order": "the ground state's order (spins opposed in none of the Mn–Mn pairs at 3.61 Å, none at 5.07 Å, all at 6.84 Å, all of the Gd–Mn pairs at 3.11 Å and none at 6.12 Å)", "energy_meV_per_magnetic_atom": -43}, {"order": "Gd opposed to Mn (spins opposed in none of the Mn–Mn pairs at 3.61 Å, none at 5.07 Å, none at 6.84 Å, all of the Gd–Mn pairs at 3.11 Å and all at 6.12 Å)", "energy_meV_per_magnetic_atom": -42}, {"order": "spins opposed in all of the Mn–Mn pairs at 3.61 Å, none at 5.07 Å, half at 6.84 Å, half of the Gd–Mn pairs at 3.11 Å and half at 6.12 Å", "energy_meV_per_magnetic_atom": -38}, {"order": "parallel spins", "energy_meV_per_magnetic_atom": 0}]}, "ground_state": {"method": "r²SCAN+U", "program": "dft", "energy_above_hull_meV_per_atom": 108}, "notes_on_the_results": {"notes": ["By their coarse meshes of k-points, the list's energies can be several meV off.", "The magnetic order is undecided, since the lowest states are too close to rank with confidence. One of them has a net moment of 2.0 μB per formula unit, and the values are for another. Mn spins are parallel out to 6.19 Å, and opposed in all of the Mn–Mn pairs at 6.86 Å and in none at 7.21 Å. Gd spins are parallel out to 5.89 Å, and opposed in all of the Gd–Gd pairs at 6.86 Å and in none at 7.21 Å. The spins form alternating (100) layers, 1.8 Å apart.", "This is the lowest state found from 11 collinear starts. The list's distances and energies, per Gd or Mn atom, are from rougher runs with fewer k-points, on the structure relaxed from parallel spins. With the two compared states relaxed and with the full k-points, this state lies 44 meV per Gd or Mn atom below parallel spins. The gap depends on the order: in r²SCAN+U and on the same k-points, another state, with a net moment of 2.0 μB per formula unit, has a gap that is 0.15 eV narrower. The list leaves out further states, from −38 up."]}}